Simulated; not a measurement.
{"formula": "BaPr2MnS5", "space_group": "I4/mcm", "property": "magnetic ordering temperature, exchange couplings and magnons", "method": {"name": "r²SCAN linear response, with a classical Monte Carlo", "program": "Our DFT code and UppASD 6.0.2", "known_error": "On insulators it came within a fifth of the measured ordering temperature for 10 of 16 in our first test, but within a quarter for only 3 of 11 in a second, where it gave 0.5 to 5 times the measured one."}, "notes": ["The spins are turned slightly, with all the electrons free to relax, and the energy is mapped on E = −Σ J e·e over pairs of unit vectors, so a positive J favours parallel spins.", "The magnons are from linear spin-wave theory without anisotropy.", "The response is on a k-mesh of 75 points, with 192 empty bands and a smearing of 0.05 eV.", "The Curie–Weiss temperature is much rougher than an ordering temperature, and can have the wrong sign where couplings compete.", "A coupling's neighbours are the number of such pairs that an atom of its first site has, on average.", "With the same couplings, quantum spins S would have mean-field and Curie–Weiss temperatures (S + 1)/S times as large as these classical ones.", "For Cr, Mn, Fe and Ni, r²SCAN's couplings are about 1.1 to 1.7 times too strong (judging by Alaei et al., arXiv:2504.15764). Classical spins order too low, which partly hides that in the temperature.", "The remaining notes are on the crystal's structure and ground state.", "Pr is calculated as trivalent, with its 4f electrons held in the core, so their moment and levels are left out. Its PAW file is pslibrary's, regenerated with an added f projector that was set by agreement with VASP.", "r²SCAN can choose the wrong magnetic order, or give one to a crystal that really has none."], "caution": "Some of these results are doubtful; see the notes after them.", "values": {"neel_temperature_without_4f_moments_K": 76, "mean_field_temperature_without_4f_moments_K": 107, "curie_weiss_temperature_without_4f_moments_K": -106, "model_keeps_the_order": true, "magnon_bandwidth_meV": 11, "fastest_magnon_speed_km_per_s": 8.6, "slowest_magnon_speed_km_per_s": 4.9, "mean_spins_with_what_they_induce_μB": {"Mn": 4.96}, "chief_couplings": [{"pair": "Mn–Mn", "distance_Å": 5.63, "neighbours": 4, "spins": "opposed", "J_meV": -3.14}, {"pair": "Mn–Mn", "distance_Å": 6.9, "neighbours": 2, "spins": "opposed", "J_meV": -6.95}, {"pair": "Mn–Mn", "distance_Å": 8.91, "neighbours": 8, "spins": "parallel", "J_meV": 0.05}, {"pair": "Mn–Mn", "distance_Å": 10.54, "neighbours": 8, "spins": "opposed", "J_meV": -0.25}]}, "structure": {"cell": {"a": 7.963, "c": 13.801}, "sites": [["Ba", "4a", 0, 0, 0.25], ["Pr", "8h", 0.1618, 0.6618, 0], ["Mn", "4b", 0, 0.5, 0.25], ["S", "4c", 0, 0, 0], ["S", "16l", 0.1508, 0.6508, 0.3659]], "relaxed_in": "r²SCAN", "starting_structure": "a measured one from the Crystallography Open Database"}, "measured": ["The measured magnetic order of its Mn atoms is antiferromagnetic, down to 2 K, by magnetic susceptibility and specific heat, on a polycrystal (Hinatsu and Wakeshima, Journal of Solid State Chemistry, 2000).", "The measured Néel temperature of its Mn atoms is 64.5 K, by magnetic susceptibility and specific heat, on a polycrystal (Hinatsu and Wakeshima, Journal of Solid State Chemistry, 2000).", "A real order can be non-collinear, or repeat over a longer distance than any of the few arrangements that are calculated."], "ground_state": {"method": "r²SCAN", "program": "our DFT code", "energy_above_hull_meV_per_atom": 0, "magnetic_order_without_4f_moments": "antiferromagnetic"}, "notes_on_the_results": {"notes": ["In this calculation it is an insulator. The 4f spins of Pr are left out, since those electrons are held in the core. So these results are for the other spins alone. In the real crystal the 4f spins couple to those, which can change the order, its temperature and its magnons, most where the other spins' own couplings are weak.", "All of one atom's couplings add up to: Mn +27.6 meV. In such a sum each counts as positive where it favours this order. The model fades them out between 7 and 14 Å, and each sum is of the faded ones, though the chief couplings are given whole. In the model, parallel spins lie 27 meV per spin above this order, with the structure held.", "In the model this order is stable against every small turn, so no spiral, canting or other order lies lower.", "In our tests this response put near neighbours' couplings up to about 4 meV too far in favour of the order that it started from. With couplings as weak as these, that can decide whether the order is stable, and raise its temperature and its magnons' energies and speeds.", "The remaining notes are on the crystal's structure and ground state.", "Without a U, the gap in r²SCAN of a compound with moments on an open d shell can be several times too narrow."]}, "run_times": {"this_property": ["Our DFT code, r²SCAN single point (18 atoms, 32 k-points, spin-polarised, light settings): 26 s on 4 vCPUs (AMD EPYC).", "Our DFT code, r²SCAN single point with exchange couplings (18 atoms, 75 k-points, spin-polarised): 2.2 min on 16 vCPUs (AMD EPYC).", "UppASD, classical Heisenberg Monte Carlo temperature scan with the model's ground state and spin waves (2 spins and 48 couplings per cell, supercells of some thousands of spins): 45 s on 16 vCPUs (Intel Xeon).", "Together these used 48 vCPU-minutes."]}}